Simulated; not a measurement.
{"formula": "V2WO8", "space_group": "Cm", "property": "piezoelectric response", "method": {"name": "r²SCAN, from the Berry phases and stresses of strained cells, the Born charges and the vibrations at Γ, at 0 K", "program": "dft", "known_error": "In our tests of r²SCAN on three crystals like wurtzite, d₃₃ was 2 to 20% from the measured one, and a soft crystal's coefficients, or those whose electrons' and atoms' parts largely cancel, can be much further off."}, "notes": ["The coefficients are the independent ones of one domain, in Voigt's notation, with x along a and y in the plane of a and b. e is for a held strain, and d for a free crystal.", "The values leave out spin–orbit coupling.", "The remaining notes are on the crystal's structure and ground state.", "The gap in r²SCAN is typically 20 to 30% too narrow, by our tests."], "values": {"largest_longitudinal_e_C_per_m2": 1.94, "largest_longitudinal_d_pC_per_N": 29.5, "largest_shear_d_pC_per_N": 62.7, "size_of_hydrostatic_d_pC_per_N": 15.9, "largest_longitudinal_g_mV_m_per_N": 310, "largest_thickness_coupling_k2_percent": 22.6, "largest_shear_thickness_coupling_k2_percent": 12.4, "largest_clamped_film_e31f_C_per_m2": 1.75, "largest_harvesting_figure_GPa": 21.5, "e_C_per_m2": {"e11": 0.04, "e12": -0.14, "e13": -0.05, "e15": -0.26, "e24": -2.34, "e26": -0.02, "e31": 0.14, "e32": 0.26, "e33": -0.99, "e35": 0.0}, "d_pC_per_N": {"d11": 0.8, "d12": -0.6, "d13": -1.3, "d15": -5.3, "d24": -62.7, "d26": -0.2, "d31": 4.3, "d32": 3.9, "d33": -24.1, "d35": -1.5}, "elastic_constants_GPa": {"C11": 297, "C12": 118, "C13": 66.1, "C22": 305, "C23": 60.2, "C33": 62.9, "C44": 37.4, "C55": 50.4, "C66": 58.1, "C15": 7.8, "C25": -4.1, "C35": -2.2, "C46": 0.2}}, "structure": {"cell": {"a": 18.967, "b": 3.665, "c": 4.107, "beta": 90.12}, "sites": [["V", "2a", 0, 0, 0], ["V", "2a", 0.3792, 0, 0.2066], ["W", "2a", 0.1899, 0, 0.0252], ["O", "2a", 0.0007, 0, 0.6158], ["O", "2a", 0.0908, 0, 0.0978], ["O", "2a", 0.1898, 0, 0.6052], ["O", "2a", 0.2884, 0, 0.1023], ["O", "2a", 0.3777, 0, 0.5907], ["O", "2a", 0.4806, 0, 0.0955], ["O", "2a", 0.6894, 0, 0.1147], ["O", "2a", 0.8981, 0, 0.112]], "relaxed_in": "r²SCAN", "starting_structure": "a calculated one from the Alexandria database"}, "ground_state": {"method": "r²SCAN", "program": "dft", "energy_above_hull_meV_per_atom": 23, "magnetic_order": "none"}, "notes_on_the_results": {"notes": ["The longitudinal e is largest in size along (x, y, z) = (0.00, 0.75, 0.66), at −1.94 C/m². Of that, −0.29 comes from the electrons with the atoms held, and −1.65 from the atoms' shifts, to which the vibration at 27 cm⁻¹ (46% W, 30% V and 24% O, by kinetic energy) gives −1.35.", "A plate's most nearly longitudinal thickness vibration has a coupling k² of up to 22.6%, with the plate's normal along c. Along it, the stiffness against stretching is 63 GPa. A shear thickness vibration's k² is up to 12.4%, with the normal along (x, y, z) = (−0.30, 0.00, 0.95). Its motion is along (x, y, z) = (0.73, 0.00, 0.68), with an e of 0.59 C/m² in size and a stiffness at zero field of 31.2 GPa.", "In a film that its substrate holds in the plane, the transverse coefficient e₃₁,f, which is the charge on its faces for a stretch in the plane, is up to 1.75 C/m² in size, with the film's normal along (x, y, z) = (−0.09, 0.54, 0.84). With that normal, e₃₁,f is +1.75 C/m² for a stretch along (x, y, z) = (0.26, 0.82, −0.50), against +1.35 for one across that. Of the +1.75, +0.25 comes from the electrons with the atoms held, and +1.50 from the atoms' shifts, to which the vibration at 27 cm⁻¹ (46% W, 30% V and 24% O, by kinetic energy) gives +1.46. The harvesting figure e₃₁,f²/ε is up to 21.5 GPa, with the normal along (x, y, z) = (−0.04, 0.00, 1.00), where e₃₁,f is 1.20 C/m² in size.", "In size, the largest longitudinal d is 29.5 pC/N, along (x, y, z) = (0.00, 0.66, 0.75). The largest voltage coefficient g of a plate with electrodes on its faces, which is d over the free crystal's permittivity, both along its normal, is 310 mV m/N, along (x, y, z) = (−0.04, 0.00, 1.00). The largest shear coefficient of any cut is 62.7 pC/N in size, with the field along b, and the shear in a plane that contains the field. The hydrostatic coefficient, which is the polarisation that an equal pressure on all sides gives, is 15.9 pC/N in size."]}, "run_times": {"this_property": ["r²SCAN DFPT Γ-point phonons, permittivity and Born charges with their ground state (11 atoms, 100 k-points, further k-points of its own for the field's response): 35 s on 16 vCPUs (AMD EPYC).", "r²SCAN DFPT Γ-point phonons with their ground state (11 atoms, 432 k-points): 59 s on 16 vCPUs (AMD EPYC).", "r²SCAN single point with Berry-phase polarisation, 9 runs (11 atoms, 648 k-points): 30 to 57 s each on 16 vCPUs (AMD EPYC), summing to 6.5 min.", "Together these used 2.2 vCPU-hours."]}}